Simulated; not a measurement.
{"material": "amorphous SiO₂/largely crystalline HfO₂ with an oxide layer of 75% Sr and 25% Ti", "family": "dipole layers between amorphous silica and largely crystalline hafnia", "design": {"dopant": "Ti", "codopant": "Sr", "share": 75}, "added_cations_1e14_per_cm2": {"Sr": 5.44, "Ti": 1.81}, "method": "Learned potentials made this structure. NEP89 quenched the two films, and PET-MAD relaxed them, and then, with every mass set to 25 u, melted the middle of the stack at 5000 K, held it at 3200 K for 4.5 ps, cooled it to 1400 K in 9 ps and then to 100 K, and relaxed it. r²SCAN at 500 eV (PAW, Γ point, dipole correction) then relaxed it for up to 12 steps, towards 0.12 eV/Å. Atoms tagged 0 stayed where the potentials put them, and those tagged 2 moved as one body. The undoped stacks' and crystalline oxides' values were calculated beforehand in the DFT code, with the same PAW files. A threshold shift is the vacuum step of a blank, which is the same stack with a layer of HfO₂, less this stack's.", "check_against_measurements": "This method missed its check: for six elements, differences between mean shifts were 0.32 V off, where 0.25 was allowed and predicting no change gives 0.44. That supports a large change's direction, and not its size. The other quantities are unchecked. Measured with Sr alone, in other stacks: the most negative of five caps of unknown dose (Kirsch et al., Applied Physics Letters, 2008), whose shifts were 0.25 to 0.6 V in size (Sivasubramani et al., VLSI Symposium 2007). Measured with Ti alone, in other stacks: about +0.25 V for 1 nm of its oxide (Maeng et al., Applied Physics Letters 96, 082905, 2010).", "limits": "There is no silicon channel, gate metal or fixed charge, and the layer was put at the interface by hand. The potentials have no explicit long-range electrostatics. PET-MAD's energies favour large dipoles more than r²SCAN's do, so it probably exaggerates differences between layers. The slab's free faces can set its gap. The melt's height is fixed by an assumed volume for each oxide, which the added thickness mostly repeats.", "note": "This is one small glass. Its step scatters from glass to glass by 0.6 to 1.2 V, depending on the layer, so only the mean of many is a prediction. A state's shares are as the DFT code divides it among the atoms, and another division would give other shares.", "zero_of_the_shifts": "The blank only adds HfO₂ to HfO₂, which should shift nothing, yet its vacuum step lies 0.26 ± 0.05 V from that of the stack with no layer, for an unknown cause. So the zero of these shifts is unsure by about that much, and those from the blank were mostly more negative than the measured ones.", "threshold_shift_of_all_cells_V": {"mean": -0.927, "standard_error": 0.08, "cells": 128, "mean_from_the_stack_with_no_layer": -0.662}, "r2SCAN": {"vacuum_step_hafnia_less_silica_eV": -0.868, "slab_gap_eV": 3.667, "highest_filled_state_shares": {"Si": 0.0, "O": 0.95, "Hf": 0.05, "Sr": 0.0, "Ti": 0.0}, "lowest_empty_state_shares": {"Si": 0.01, "O": 0.2, "Hf": 0.03, "Sr": 0.0, "Ti": 0.77}, "threshold_shift_V": -0.758, "largest_force_left_eV_per_angstrom": 0.113, "dopants": {"Sr": {"effective_coordination_number": 5.37, "oxygen_bond_angstrom": 2.517, "share_of_its_oxygens_on_Si": 0.36, "share_of_its_oxygens_on_Hf": 0.59}, "Ti": {"effective_coordination_number": 4.2, "oxygen_bond_angstrom": 1.858, "share_of_its_oxygens_on_Si": 0.25, "share_of_its_oxygens_on_Hf": 0.5}}, "Si_O_Si_bridges": 44, "oxygens_on_one_Si": 8, "O_O_bonds": 0}, "structure_from_the_learned_potentials": {"cell_angstrom": [10.5, 10.5, 29.0], "elements": "Si Si O O Si O O Si O Si Si Si O O O O Si Si O O O O Si O O O O O Si O Si O O O O O Si O Si O Si O O O O O O O O O Si O Si Si Si Si O Si O O O O O Si Si O O O O O O Si O O O O O O Hf O O O O O Hf O O Hf O Hf O O Hf O O O Hf Hf O Hf Hf O O Hf O O O O Hf Hf O Hf Hf Hf O O O O Hf O O O O O O O Hf O Hf Hf O O Hf O O O O Hf Hf Hf O Hf O O Sr O Sr O O Sr Sr O O O Ti O Sr O Sr Ti O O", "tags": "100111101110010111010010101001011010100111000111111010001110000100111010112212212112222221111121121222211212222121211112221111112122212121211122111111111111111111", "positions_angstrom": [[7.052, 5.136, 13.155], [10.06, 7.42, 6.237], [2.42, 7.739, 7.376], [3.75, 8.063, 9.652], [1.989, 0.476, 14.898], [0.682, 3.506, 9.396], [5.828, 4.509, 12.215], [6.4, 3.985, 6.784], [5.963, 10.428, 10.821], [2.432, 1.519, 11.995], [8.376, 2.231, 11.195], [7.18, 6.887, 5.931], [9.618, 8.591, 7.289], [4.033, 1.235, 12.113], [2.889, 2.609, 8.3], [0.717, 9.319, 9.722], [0.609, 3.562, 11.016], [7.531, 4.733, 9.498], [6.654, 5.325, 5.841], [8.896, 5.552, 9.679], [2.307, 5.9, 5.58], [6.117, 7.909, 5.2], [5.087, 5.175, 10.926], [0.992, 3.598, 6.774], [4.166, 4.233, 9.969], [8.722, 7.001, 5.371], [9.83, 7.513, 10.967], [6.251, 1.048, 8.348], [8.091, 9.01, 7.654], [3.796, 6.774, 15.462], [3.432, 8.661, 8.226], [2.0, 0.779, 10.6], [1.734, 1.043, 13.37], [0.709, 1.144, 8.221], [7.608, 3.493, 10.525], [4.889, 4.062, 7.353], [9.399, 5.987, 11.142], [2.571, 5.163, 8.054], [4.986, 8.916, 5.825], [1.911, 7.658, 11.491], [1.549, 0.114, 9.191], [0.184, 9.313, 12.501], [0.806, 8.001, 5.333], [0.138, 6.085, 6.998], [6.625, 2.439, 6.202], [6.271, 5.671, 9.925], [8.286, 1.073, 10.049], [7.806, 4.145, 14.139], [9.934, 2.564, 11.467], [6.259, 6.203, 14.111], [3.507, 7.799, 11.196], [2.778, 10.134, 8.219], [0.547, 8.569, 11.159], [1.266, 2.675, 8.109], [3.678, 4.028, 8.42], [6.469, 0.862, 6.723], [4.212, 6.398, 11.556], [4.987, 10.408, 12.157], [8.191, 5.945, 12.243], [7.447, 4.266, 7.983], [7.717, 10.283, 6.667], [4.834, 8.659, 7.432], [3.55, 8.438, 5.139], [6.961, 0.272, 9.593], [1.484, 5.181, 6.828], [7.299, 7.582, 7.417], [1.989, 3.079, 11.731], [7.652, 9.368, 9.155], [2.345, 9.407, 14.932], [5.354, 0.035, 5.798], [4.049, 9.05, 12.043], [2.321, 7.546, 5.761], [7.732, 1.598, 12.473], [10.345, 4.344, 20.044], [3.644, 4.393, 23.81], [6.089, 7.888, 23.858], [0.013, 2.698, 18.067], [6.409, 6.136, 22.046], [7.526, 0.888, 22.326], [2.868, 7.896, 20.085], [3.688, 6.133, 21.85], [5.669, 1.042, 16.578], [4.966, 4.348, 20.083], [8.943, 9.635, 21.849], [7.526, 4.387, 22.332], [8.897, 7.888, 23.806], [3.643, 0.889, 23.801], [2.277, 7.885, 22.327], [6.084, 0.883, 23.851], [1.187, 4.297, 18.494], [4.462, 3.665, 15.378], [3.395, 1.159, 15.403], [9.233, 9.648, 19.709], [5.185, 2.867, 18.158], [8.89, 0.89, 23.802], [7.264, 8.055, 16.444], [3.675, 9.781, 19.654], [10.191, 6.136, 23.435], [7.721, 8.036, 20.159], [2.278, 4.387, 22.332], [4.942, 9.634, 23.429], [6.408, 2.638, 22.043], [1.163, 9.636, 22.048], [6.431, 4.536, 18.686], [2.49, 0.979, 20.159], [6.088, 4.383, 23.861], [2.555, 9.958, 18.033], [8.936, 2.641, 21.849], [4.94, 6.134, 23.437], [2.274, 0.888, 22.33], [3.687, 2.644, 21.851], [9.322, 6.11, 19.712], [7.529, 7.885, 22.331], [3.829, 2.628, 19.742], [1.158, 6.135, 22.04], [10.323, 0.863, 19.779], [7.793, 0.92, 20.199], [6.126, 5.195, 16.745], [9.158, 2.614, 19.709], [8.895, 4.393, 23.807], [3.69, 9.633, 21.845], [1.157, 2.636, 22.04], [10.292, 9.767, 17.806], [7.879, 6.114, 18.335], [2.444, 4.251, 20.187], [10.275, 7.884, 19.707], [1.086, 0.886, 18.037], [5.396, 6.516, 18.922], [10.19, 9.635, 23.437], [3.687, 6.009, 19.739], [0.839, 7.884, 23.857], [0.833, 0.888, 23.859], [4.939, 2.636, 23.436], [5.018, 0.934, 19.83], [0.838, 4.384, 23.858], [7.802, 4.381, 20.223], [3.646, 7.887, 23.8], [8.92, 9.273, 16.314], [10.188, 2.636, 23.434], [6.715, 7.927, 18.392], [7.683, 2.705, 18.264], [6.494, 1.016, 18.471], [6.413, 9.634, 22.038], [8.936, 6.138, 21.849], [6.965, 1.92, 14.616], [0.191, 5.063, 11.547], [1.336, 7.785, 17.663], [0.896, 0.906, 15.998], [7.817, 9.869, 18.16], [8.271, 9.756, 12.71], [1.38, 7.598, 14.032], [2.676, 2.564, 17.896], [10.038, 7.782, 15.618], [8.44, 10.486, 14.95], [5.009, 5.513, 15.367], [10.436, 5.723, 17.901], [8.47, 5.84, 15.982], [5.813, 10.254, 13.505], [4.743, 9.31, 15.614], [4.193, 2.329, 16.537], [5.215, 9.271, 18.42], [2.644, 5.705, 18.09]]}, "structure_after_r2SCAN": {"cell_angstrom": [10.5, 10.5, 29.0], "elements": "Si Si O O Si O O Si O Si Si Si O O O O Si Si O O O O Si O O O O O Si O Si O O O O O Si O Si O Si O O O O O O O O O Si O Si Si Si Si O Si O O O O O Si Si O O O O O O Si O O O O O O Hf O O O O O Hf O O Hf O Hf O O Hf O O O Hf Hf O Hf Hf O O Hf O O O O Hf Hf O Hf Hf Hf O O O O Hf O O O O O O O Hf O Hf Hf O O Hf O O O O Hf Hf Hf O Hf O O Sr O Sr O O Sr Sr O O O Ti O Sr O Sr Ti O O", "tags": "100111101110010111010010101001011010100111000111111010001110000100111010112212212112222221111121121222211212222121211112221111112122212121211122111111111111111111", "positions_angstrom": [[7.043, 5.389, 13.127], [10.06, 7.42, 6.237], [2.42, 7.739, 7.376], [3.734, 8.087, 9.662], [1.967, 0.947, 14.959], [0.66, 3.539, 9.352], [5.864, 4.632, 12.212], [6.4, 3.985, 6.784], [5.992, 10.491, 10.835], [2.433, 1.641, 11.953], [8.395, 2.334, 11.155], [7.18, 6.887, 5.931], [9.618, 8.591, 7.289], [4.031, 1.336, 12.058], [2.889, 2.609, 8.3], [0.744, 9.352, 9.721], [0.599, 3.628, 10.968], [7.544, 4.849, 9.459], [6.654, 5.325, 5.841], [8.87, 5.741, 9.588], [2.307, 5.9, 5.58], [6.117, 7.909, 5.2], [5.093, 5.244, 10.907], [0.992, 3.598, 6.774], [4.189, 4.262, 9.962], [8.722, 7.001, 5.371], [9.871, 7.607, 10.983], [6.251, 1.048, 8.348], [8.091, 9.01, 7.654], [3.823, 7.313, 15.358], [3.432, 8.661, 8.226], [1.993, 0.85, 10.588], [1.726, 1.264, 13.354], [0.709, 1.144, 8.221], [7.698, 3.635, 10.502], [4.889, 4.062, 7.353], [9.397, 6.096, 11.071], [2.571, 5.163, 8.054], [4.986, 8.916, 5.825], [1.932, 7.781, 11.569], [1.565, 0.142, 9.194], [0.188, 9.49, 12.472], [0.806, 8.001, 5.333], [0.138, 6.085, 6.998], [6.625, 2.439, 6.202], [6.252, 5.744, 9.878], [8.288, 1.152, 10.031], [7.762, 4.494, 14.224], [9.967, 2.589, 11.443], [6.247, 6.57, 13.94], [3.519, 7.872, 11.222], [2.778, 10.134, 8.219], [0.564, 8.664, 11.181], [1.266, 2.675, 8.109], [3.678, 4.028, 8.42], [6.469, 0.862, 6.723], [4.206, 6.454, 11.546], [4.992, 10.516, 12.151], [8.19, 6.075, 12.158], [7.447, 4.266, 7.983], [7.717, 10.283, 6.667], [4.834, 8.659, 7.432], [3.55, 8.438, 5.139], [6.986, 0.307, 9.6], [1.484, 5.181, 6.828], [7.299, 7.582, 7.417], [2.01, 3.198, 11.651], [7.672, 9.403, 9.153], [2.274, 9.874, 15.16], [5.354, 0.035, 5.798], [4.077, 9.142, 12.04], [2.321, 7.546, 5.761], [7.691, 1.778, 12.432], [10.28, 4.994, 20.038], [3.578, 5.052, 23.786], [6.023, 8.546, 23.833], [-0.054, 3.338, 18.054], [6.343, 6.794, 22.021], [7.46, 1.546, 22.301], [2.825, 8.546, 20.044], [3.622, 6.791, 21.825], [5.619, 1.625, 16.57], [4.904, 4.998, 20.036], [8.876, 10.294, 21.824], [7.46, 5.045, 22.307], [8.83, 8.546, 23.782], [3.576, 1.547, 23.776], [2.211, 8.543, 22.303], [6.018, 1.542, 23.826], [1.102, 4.945, 18.486], [4.362, 4.226, 15.338], [3.381, 1.682, 15.353], [9.171, 10.288, 19.699], [5.115, 3.477, 18.121], [8.824, 1.548, 23.778], [7.197, 8.638, 16.423], [3.621, 10.439, 19.644], [10.124, 6.794, 23.41], [7.66, 8.656, 20.14], [2.211, 5.045, 22.307], [4.876, 10.292, 23.405], [6.342, 3.296, 22.019], [1.096, 10.295, 22.023], [6.363, 5.153, 18.643], [2.418, 1.64, 20.128], [6.022, 5.041, 23.837], [2.521, 10.618, 18.023], [8.87, 3.299, 21.825], [4.873, 6.793, 23.413], [2.208, 1.546, 22.305], [3.621, 3.302, 21.826], [9.238, 6.75, 19.696], [7.463, 8.544, 22.306], [3.757, 3.278, 19.714], [1.092, 6.794, 22.016], [10.252, 1.508, 19.768], [7.724, 1.558, 20.171], [6.102, 5.755, 16.67], [9.087, 3.259, 19.689], [8.828, 5.052, 23.783], [3.624, 10.292, 21.82], [1.091, 3.295, 22.016], [10.251, 10.4, 17.8], [7.806, 6.735, 18.299], [2.379, 4.904, 20.159], [10.204, 8.518, 19.686], [1.028, 1.527, 18.041], [5.306, 7.146, 18.816], [10.123, 10.293, 23.412], [3.625, 6.655, 19.703], [0.773, 8.542, 23.833], [0.767, 1.546, 23.834], [4.873, 3.294, 23.412], [4.951, 1.597, 19.836], [0.771, 5.042, 23.833], [7.732, 5.035, 20.19], [3.58, 8.545, 23.775], [8.879, 9.831, 16.332], [10.122, 3.295, 23.41], [6.66, 8.541, 18.376], [7.613, 3.331, 18.253], [6.421, 1.62, 18.475], [6.347, 10.293, 22.013], [8.87, 6.796, 21.824], [6.881, 2.287, 14.525], [0.15, 5.122, 11.448], [1.289, 8.447, 17.677], [0.874, 1.526, 15.989], [7.767, 10.477, 18.139], [8.29, 9.984, 12.82], [1.439, 8.048, 14.137], [2.616, 3.182, 17.852], [9.978, 8.342, 15.604], [8.441, 10.996, 14.939], [5.002, 6.021, 15.276], [10.36, 6.36, 17.882], [8.442, 6.372, 15.965], [5.792, 10.441, 13.518], [4.703, 9.831, 15.694], [4.13, 2.894, 16.512], [5.191, 9.937, 18.449], [2.573, 6.341, 18.063]]}, "run_times": ["melt and quench of 2 cells with the learned potential PET-MAD, 64 runs (162 atoms): 2,042 to 5,028 s each on 4 vCPUs (AMD EPYC, Intel Xeon).", "r²SCAN relaxation, 128 runs (162 atoms): 118 to 1,230 s each on 16 vCPUs (AMD EPYC, Intel Xeon).", "HSE06 single point, 4 runs (162 atoms): 370 to 527 s each on 16 vCPUs (AMD EPYC)."]}